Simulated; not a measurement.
{"formula": "PbMgCdCl6", "space_group": "P-31c", "property": "band gap", "method": {"name": "HSE06, without phonons or spin–orbit coupling, but for the values that name the coupling", "program": "dft", "known_error": "In our tests on ten halides of Tl or Pb, HSE06 without spin–orbit coupling missed the measured gap by 0.3 eV on average, either way."}, "notes": ["HSE06's band edges were sought on its k-mesh, at points where the ground state's bands lie at or near their edges, and where its own levels pointed to a narrower gap. So a place that symmetry doesn't fix is usually taken from those bands, and is only rough.", "The change that spin–orbit coupling makes to the gap is from HSE06 made self-consistent with it.", "In our tests on five halides of Tl or Pb, HSE06's gap with the coupling was 0.4 to 1.0 eV narrower than the measured one.", "Coordinates of k are in the reciprocal axes of the conventional cell."], "structure": {"cell": {"a": 6.607, "c": 12.296}, "sites": [["Pb", "2b", 0, 0, 0], ["Mg", "2c", "1/3", "2/3", 0.25], ["Cd", "2d", "2/3", "1/3", 0.25], ["Cl", "12i", 0.0136, 0.3687, 0.1326]], "relaxed_in": "r²SCAN+rVV10", "starting_structure": "a calculated one from the Alexandria database"}, "values": {"band_gap_eV": 4.82, "gap_type": "indirect", "valence_top_at": "near k = (0.33, 0.33, 0.33)", "conduction_bottom_at": "Γ", "least_direct_gap_eV": 4.91, "least_direct_gap_at": "near k = (0.33, 0.33, 0.43)", "band_gap_with_spin_orbit_eV": 4.08, "gap_type_with_spin_orbit": "indirect, but nearly direct", "least_direct_gap_with_spin_orbit_eV": 4.09}, "ground_state": {"method": "r²SCAN+rVV10", "program": "dft", "energy_above_hull_meV_per_atom": 27, "band_gap_eV": 4.22, "band_gap_with_spin_orbit_eV": 3.51, "magnetic_order": "none"}, "run_times": {"this_property": ["HSE06 single point with band energies, 2 runs (18 atoms, 12 k-points): 31 s (bands at 2 k-points) and 34 s (bands at 5 k-points) on 16 vCPUs (Intel Xeon).", "HSE06+SOC single point with band energies (18 atoms, 12 k-points, bands at 2 k-points): 2.2 min on 32 vCPUs (Intel Xeon).", "Together these used 87 vCPU-minutes."]}}